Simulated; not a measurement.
{"formula": "CdInNpBr6", "space_group": "P-31c", "property": "Mössbauer parameters", "of": {"nucleus": "237Np"}, "method": {"name": "r²SCAN", "program": "dft", "known_error": "In our tests its isomer shifts missed 6 measured ones by 6 mm/s on average, of a range of 92."}, "notes": ["The parameters are for atoms at rest. They are calculated with harder PAW data than usual. Velocities are for the γ ray of 59.54 keV. They are calculated without the U, on the structure and in the magnetic order that r²SCAN+U gave. The coupling is eQVzz, for the ground level's tabulated quadrupole moment Q of +3886 mb (Stone, IAEA, INDC(NDS)-0833, 2021).", "The isomer shift is against NpAl₂, from the density at the nucleus by a straight line that is fitted to the measured shifts of 6 sites. So few sites, of which only one is in a metal, make the known error itself unsure. The one of Np(VI) was missed by 16 mm/s when it was left out of the fit. We haven't compared this nucleus's calculated couplings with measured ones.", "Spin–orbit coupling is left out, which can move the gradients at and beside In and Np. In our tests it moved some heavy elements' by next to nothing, and Bi's in Bi₂Se₃ by over half.", "The gradients are those of the magnetic state, whose order, uneven filling of the orbitals or slight distortion can give a site a gradient or an asymmetry that the structure's symmetry forbids.", "The remaining notes are on the crystal's structure and ground state.", "The ground state's moments on neptunium are the spins alone, without the orbital moments that spin–orbit coupling brings. The real moments on neptunium, and their order, may be quite different, or they may vanish.", "With spin–orbit coupling a gap in r²SCAN+U is usually too narrow, so it needn't be nearer the real one than the gap without.", "r²SCAN+U can choose the wrong magnetic order, or give one to a crystal that really has none."], "caution": "The crystal's structure or ground state is in some doubt; see the notes after the results.", "structure": {"cell": {"a": 7.397, "c": 14.047}, "sites": [["Cd", "2c", "1/3", "2/3", 0.25], ["In", "2b", 0, 0, 0], ["Np", "2d", "2/3", "1/3", 0.25], ["Br", "12i", 0.0132, 0.3714, 0.1352]], "relaxed_in": "r²SCAN+U (U = 1 eV on Np)", "starting_structure": "a calculated one from the Alexandria database"}, "values": {"sites": {"Np": {"isomer_shift_mm_per_s": 28, "quadrupole_coupling_mm_per_s": null}}}, "ground_state": {"method": "r²SCAN+U", "program": "dft", "energy_above_hull_meV_per_atom": 48, "magnetic_order": "ferromagnetic", "kind_of_order_is_decided_in_this_method": false}, "notes_on_the_results": {"notes": ["At Np the calculation gives a quadrupole coupling eQVzz of +17.74 mm/s, from Vzz = +9.07 along c and η = 0, with Vzz in 10²¹ V/m².", "No quadrupole coupling is given as a value, since the f shell may be partly filled, and this calculation can't be relied on for which of its orbitals are filled.", "No hyperfine field is given, since at Np it usually comes mostly from the 5f electrons' orbital moment, which needs spin–orbit coupling.", "The remaining notes are on the crystal's structure and ground state.", "The magnetic order is undecided, since the lowest states are too close to rank with confidence. The spins lie 7.4 Å or more apart and hardly couple, so they would be paramagnetic at all but the lowest temperatures.", "The gap depends on the order: in r²SCAN+U and on the same k-points, another state, with opposed spins and no net moment, has a gap that is 0.13 eV wider.", "The electrons with a U may settle in several states, and this is the lowest that a search found in this cell."]}, "run_times": {"this_property": ["r²SCAN single point (18 atoms, 18 k-points, spin-polarised): 76 s on 4 vCPUs (Intel Xeon).", "r²SCAN single point (18 atoms, 75 k-points, spin-polarised): 34 s on 16 vCPUs (Intel Xeon).", "r²SCAN single point with electric field gradients (18 atoms, 75 k-points, spin-polarised, 800 eV cutoff): 2.9 min on 16 vCPUs (Intel Xeon).", "Together these used 60 vCPU-minutes."]}}